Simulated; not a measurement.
{"formula": "Ru2NiSi", "space_group": "P4/mmm", "property": "relaxed structure and formation energy", "method": {"name": "r²SCAN", "program": "dft", "known_error": "On alloys and other crystals with few anions or none in our tests, it missed measured formation enthalpies by 0.05 eV per atom and volumes by 1.5% on average. Its competing phases and elements may have used any of our builds. Put on one zero, their energies agreed within 0.13 meV per atom in nine of ten, but about one magnetic run in fifty ended in another state."}, "notes": ["A learned potential took the relaxation's first steps, and DFT finished it. No distortion of lower symmetry was looked for, except any that an order of spins or orbitals brings, so the crystal may be unstable against one.", "The hull is built from a list of measured and predicted phases of these elements, in the same method. Most of those were relaxed by a learned potential and then loosely by DFT, which in a few left the potential's cell as it was.", "In our tests the cohesive energies of 22 transition metals missed by 0.4 eV per atom on average, and a compound carries its elements' errors in proportion.", "The states at the Fermi level are averaged over about 0.1 eV.", "The formation energy is relative to hcp Ru, ferromagnetic fcc Ni and diamond Si."], "values": {"formation_energy_eV_per_atom": -0.332, "energy_above_hull_meV_per_atom": 63, "cohesive_energy_eV_per_atom": 5.81, "band_gap_eV": 0.0, "states_at_fermi_level_per_eV_per_atom": 0.53, "unenhanced_sommerfeld_coefficient_mJ_per_K2_per_mol_of_atoms": 1.24, "density_g_per_cm3": 9.88, "volume_Å3_per_atom": 12.14, "magnetic_order": "none", "list_of_orders": [{"order": "spins opposed in all of the Ni–Ni pairs at 4.09 Å (0.3 μB on Ni)", "energy_meV_per_magnetic_atom": -3.1}, {"order": "no moments", "energy_meV_per_magnetic_atom": 0}], "dimensions_of_bonding": 3, "is_polar": false, "nearest_neighbours_Å": {"Ru–Ni": 2.51, "Ru–Si": 2.51}, "neighbours": {"Ru": "4 Ni at 2.51 Å, 4 Si at 2.51 Å and 6 Ru (2 at 2.89 and 4 at 2.90 Å)", "Ni": "8 Ru at 2.51 Å, 2 Ni at 2.89 Å and 4 Si at 2.90 Å", "Si": "8 Ru at 2.51 Å, 2 Si at 2.89 Å and 4 Ni at 2.90 Å"}, "lowest_mixture_of_other_formulas": [{"formula": "NiRuSi", "space_group": "Pnma", "share_of_atoms": 0.75, "formation_energy_eV_per_atom": -0.527, "structure_is_by_analogy": true}, {"formula": "Ru", "share_of_atoms": 0.25}], "energy_above_that_mixture_meV_per_atom": 63}, "structure": {"cell": {"a": 4.096, "c": 2.894}, "sites": [["Ru", "2e", 0, 0.5, 0.5], ["Ni", "1a", 0, 0, 0], ["Si", "1c", 0.5, 0.5, 0]], "relaxed_in": "r²SCAN", "before_relaxation": {"source": "a calculated one from the Alexandria database", "space_group": "P4/mmm", "cell": {"a": 4.144, "c": 2.916}, "sites": [["Ru", "2e", 0, 0.5, 0.5], ["Ni", "1a", 0, 0, 0], ["Si", "1c", 0.5, 0.5, 0]]}}, "notes_on_the_results": {"notes": ["Another structure of this formula, one built by analogy with a form of Ru₂FeSi, in space group Fm-3m, lies 10 meV per atom above the crystal.", "This is the lowest state found from eight collinear starts. The list's distances and energies, per Ni, are from rougher runs with fewer k-points, on the structure relaxed from parallel spins. With the two compared states relaxed and with the full k-points, none of them keeps its moments."]}, "run_times": {"relaxation_and_ground_state": ["The learned potential PET-OMat, first guess at the structure, which DFT may not use (4 atoms): 12 s on 4 vCPUs (AMD EPYC).", "r²SCAN single point, 12 runs: from 4 s (4 atoms, 686 k-points, light settings) to 15 s (8 atoms, 360 k-points, spin-polarised, light settings) on 4 vCPUs (AMD EPYC), summing to 1.8 min.", "r²SCAN single point, 2 runs (8 atoms, 2,048 k-points, spin-polarised): 30 to 33 s each on 16 vCPUs (AMD EPYC).", "r²SCAN relaxation (4 atoms, 784 k-points, 6 steps): 10 s on 4 vCPUs (AMD EPYC).", "r²SCAN relaxation, 2 runs (4 steps): 7 s (4 atoms, 4,096 k-points) and 14 s (8 atoms, 2,048 k-points) on 16 vCPUs (AMD EPYC).", "r²SCAN single point with band energies (4 atoms, 882 k-points, bands at 385 k-points): 10 s on 4 vCPUs (AMD EPYC).", "Together these used 32 vCPU-minutes."]}}